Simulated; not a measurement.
{"formula": "BaSr2Au4", "space_group": "I-42d", "property": "plasma frequency and Fermi velocity", "method": {"name": "r²SCAN", "program": "The DFT code and BoltzTraP2 26.3.1", "known_error": "In our tests on 28 metals, its plasma frequencies missed the measured ones by 13% in the median and were mostly too high, most of all in the magnets Fe and FeSn, at 1.7 and 2.6 times the measured."}, "notes": ["BoltzTraP2 interpolated the bands from 349 irreducible k-points. The sums over the Fermi surface are at 300 K, without spin–orbit coupling. The plasma frequency is Drude's, unscreened. All electrons are taken to have one mean free path λ, which isn't calculated. Correlations that make electrons heavier are left out."], "caution": "The crystal's structure or ground state is in some doubt; see the notes after the results.", "structure": {"cell": {"a": 9.295, "c": 9.611}, "sites": [["Ba", "4a", 0, 0, 0], ["Sr", "8d", 0.3565, 0.25, 0.125], ["Au", "16e", 0.0893, 0.1462, 0.3099]], "relaxed_in": "r²SCAN", "starting_structure": "a calculated one from the Alexandria database"}, "values": {"plasma_frequency_eV": 2.32, "rms_fermi_velocity_1e5_m_per_s": 4.0, "resistivity_times_mean_free_path_1e-16_ohm_m2": 38.9, "lowest_plasma_frequency_eV": 2.29, "highest_plasma_frequency_eV": 2.38, "resistivity_times_mean_free_path_along_best_axis_1e-16_ohm_m2": 38.7, "resistivity_times_mean_free_path_along_worst_axis_1e-16_ohm_m2": 39.1}, "ground_state": {"method": "r²SCAN", "program": "dft", "energy_above_hull_meV_per_atom": 70, "magnetic_order": "none"}, "notes_on_the_results": {"notes": ["The plasma frequency is 2.29 eV in the ab plane and 2.38 along c, with a root mean square of 2.32. On their own k-mesh, these sums have 0.38 states per eV and atom at the Fermi level.", "The resistivity times λ is 39.1 × 10⁻¹⁶ Ω m² in the ab plane and 38.7 along c, with a harmonic mean of 38.9.", "The remaining notes are on the crystal's structure and ground state.", "The crystal lies 70 meV per atom above another structure of this formula, one built by analogy with a form of BaSr₂Ag₄, in space group Immm."]}, "run_times": {"this_property": ["r²SCAN single point with band energies, 7 runs (14 atoms, 5×5×5 k-mesh): from 14 s (bands at 27 k-points) to 1.9 min (bands at 320 k-points) on 16 vCPUs, summing to 6.8 min.", "BoltzTraP2, band interpolation and Boltzmann transport, 4 runs (14 atoms, 6 bands): from 2 s (138 irreducible k-points) to 4 s (27 irreducible k-points) on 4 vCPUs (AMD EPYC), summing to 12 s.", "Together these used 1.8 vCPU-hours."]}}